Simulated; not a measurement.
{"formula": "LaSc2Zn6", "space_group": "P6/mmm", "property": "plasma frequency and Fermi velocity", "method": {"name": "r²SCAN", "program": "The DFT code and BoltzTraP2 26.3.1", "known_error": "In our tests on 28 metals, its plasma frequencies missed the measured ones by 13% in the median and were mostly too high, most of all in the magnets Fe and FeSn, at 1.7 and 2.6 times the measured."}, "notes": ["BoltzTraP2 interpolated the bands from 4560 irreducible k-points. The sums over the Fermi surface are at 300 K, without spin–orbit coupling. The plasma frequency is Drude's, unscreened. All electrons are taken to have one mean free path λ, which isn't calculated. Correlations that make electrons heavier are left out.", "These are the figures of the magnetic order that is given, and can change much with that order."], "caution": "The crystal's structure or ground state is in some doubt; see the notes after the results.", "values": {"plasma_frequency_eV": 4.04, "rms_fermi_velocity_1e5_m_per_s": 4.43, "resistivity_times_mean_free_path_1e-16_ohm_m2": 14.8, "lowest_plasma_frequency_eV": 3.25, "highest_plasma_frequency_eV": 5.28, "resistivity_times_mean_free_path_along_best_axis_1e-16_ohm_m2": 9.36, "resistivity_times_mean_free_path_along_worst_axis_1e-16_ohm_m2": 20.9, "spin_polarisation_of_current_percent": -2}, "structure": {"cell": {"a": 7.698, "c": 3.311}, "sites": [["La", "1a", 0, 0, 0], ["Sc", "2c", "1/3", "2/3", 0], ["Zn", "6k", 0.3431, 0, 0.5]], "relaxed_in": "r²SCAN", "starting_structure": "a calculated one from the Alexandria database"}, "ground_state": {"method": "r²SCAN", "program": "dft", "energy_above_hull_meV_per_atom": 77, "magnetic_order": "ferromagnetic"}, "notes_on_the_results": {"notes": ["The plasma frequency is 3.25 eV in the ab plane and 5.28 along c, with a root mean square of 4.04.", "The resistivity times λ is 20.9 × 10⁻¹⁶ Ω m² in the ab plane and 9.36 along c, with a harmonic mean of 14.8.", "The mean plasma frequency is 2.83 eV for the majority spin and 2.89 eV for the minority spin, which add in squares. In these sums the two spins have 0.39 and 0.21 states per eV and atom, with root-mean-square velocities of 3.85 and 5.32 × 10⁵ m/s. With one relaxation time, the current's spin polarisation is 2%, in favour of the minority spin.", "The remaining notes are on the crystal's structure and ground state.", "DFT often gives a metal weak moments that the real one lacks, so this one's may not be real."]}, "run_times": {"this_property": ["r²SCAN single point with band energies, 15 runs (9 atoms, 735 k-points, spin-polarised): from 16 s (bands at 56 k-points) to 44 s (bands at 1,140 k-points) on 16 vCPUs (AMD EPYC), summing to 7.4 min.", "BoltzTraP2, band interpolation and Boltzmann transport, 5 runs (9 atoms, 16 bands): from 6 s (56 irreducible k-points) to 30 s (1,708 irreducible k-points) on 4 vCPUs (AMD EPYC), summing to 64 s.", "BoltzTraP2, band interpolation and Boltzmann transport (9 atoms, 16 bands, 4,560 irreducible k-points): 3.3 min on 32 vCPUs (AMD EPYC).", "Together these used 3.8 vCPU-hours."]}}